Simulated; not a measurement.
{"formula": "Mg2NiCu5", "space_group": "P4/mmm", "property": "Bader charges", "method": {"name": "r²SCAN, with Bader's analysis of the density", "program": "our DFT code", "known_error": "In our tests on over 100 crystals, our DFT code's and VASP's mean charges of an element differed by 0.01 e in the median, and by about 0.3 e at most, in perchlorates, where our DFT code's match a calculation with all the electrons."}, "notes": ["A Bader charge is not an oxidation state: in a salt it's usually smaller, and in an alloy it also counts how the atoms share the space.", "Our own script averages the atoms' charges, and gives any maximum of the density on a bond between two like atoms of a non-metal or metalloid to those atoms.", "Electrons between the atoms, as in an electride, count as an atom's unless the density has a maximum there."], "caution": "The crystal's structure or ground state is in some doubt; see the notes after the results.", "structure": {"cell": {"a": 3.705, "c": 7.399}, "sites": [["Mg", "1a", 0, 0, 0], ["Mg", "1d", 0.5, 0.5, 0.5], ["Ni", "1b", 0, 0, 0.5], ["Cu", "1c", 0.5, 0.5, 0], ["Cu", "4i", 0, 0.5, 0.2528]], "relaxed_in": "r²SCAN", "starting_structure": "a calculated one from the Open Quantum Materials Database"}, "values": {"mean_charges_e": {"Mg": 1.59, "Ni": -0.6, "Cu": -0.51}, "mean_basin_volumes_Å3": {"Mg": 5.1, "Ni": 15.2, "Cu": 15.2}}, "ground_state": {"method": "r²SCAN", "program": "our DFT code", "energy_above_hull_meV_per_atom": 80, "magnetic_order": "none"}, "notes_on_the_results": {"notes": ["The remaining notes are on the crystal's structure and ground state.", "The crystal's relaxation moved far from the starting structure."]}, "run_times": {"this_property": ["Our DFT code, r²SCAN single point with Bader charges (8 atoms, 968 k-points): 30 s on 4 vCPUs (Intel Xeon)."]}}